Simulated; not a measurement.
{"step": "SiH3SiH* → SiH3* + SiH*", "face": "tetragonal MoSi₂(112)", "about": "Part of a network of reactions for the thermal atomic layer deposition of MoSi2 on itself. The slab was cut from the crystal at rev-vdW-DF2's lattice (a = 3.215, c = 7.867 Å), and is 8.3 Å thick, with its lowest 57% of atoms held and Si outermost. In rev-vdW-DF2 it had the lowest surface energy of 19 endings of 9 low-index faces that aren't polar, each in its smallest cell, at chemical potentials midway between those of the film's equilibria with its two neighbouring solids. In rev-vdW-DF2's tests of this slab with Cl, CO and an adatom, a finer k-mesh than the energies' moved an energy of adsorption by up to 0.02 eV (1.8%), a wider cell (where the site was the same) by 0.03 eV (2.3%), and more held layers by 0.09 eV (7.4%), where the percentages are of those energies' mean size. Its outer atoms shift off their symmetric places, in patterns that lie within 0.02 eV a cell of one another. The film is taken to be this form of the crystal, though it may grow in another, or be amorphous.", "method": "Plane-wave PAW DFT in our DFT code. rev-vdW-DF2 made the structures and vibrations, from starts that learned potentials proposed, and r²SCAN+rVV10, optB88-vdW and RPBE are single points on those structures. optB88-vdW is close kin to rev-vdW-DF2, so their agreement shows little, and RPBE has no dispersion, so it binds large fragments too weakly. A star marks what is adsorbed. Each fragment is alone in its cell on a clean face, where a film that grows is crowded and rough. Energies are electronic, with no zero-point energy unless they say so. The slab is Mo24Si60, with its lowest 48 atoms held, in a cell of 1.24 nm² by 25 Å, with a dipole correction. Its k-mesh is 2×2 shifted for structures and 3×3 for energies, which are extrapolated from a Gaussian smearing of 0.2 eV. Each energy had a search for lower electronic states. rev-vdW-DF2's also tested for a magnet, and the other methods have spin only where it found one. Wavenumbers are with the slab held still, so by the reduced mass the stretch of a bond to one of its atoms is too low, by up to about half where that atom is much the lighter. Reactants and products are each at their lowest found, and apart, from runs that aren't among those timed here. Atoms count as bonded within 1.22 times the sum of their covalent radii plus 0.1 Å, and hollows of different stacking aren't told apart.", "search": "The learned potential PET-MAD began 18 scans and 40 guesses with the bonds half made, and refined the lowest, which it also tried at 24 other places. Another learned potential climbed from 32 copies of the lowest tops. DFT tried 3 of the lowest paths, and a lower one may exist. Moves between sites and conformers are taken to be faster than the step. One calculator jumped between all these structures, which is the likely cause of any warning on its trajectory's energy.", "known_errors": ["Against 15 barriers of small molecules on Ru, Rh, Ir and NiAl, derived from measurements (three are those of functionals that match molecular beams, one of them RPBE), the mean absolute error was 0.41 eV (46% of the mean size) in rev-vdW-DF2, 0.50 (55%) in r²SCAN+rVV10, 0.35 (39%) in optB88-vdW and 0.16 (18%) in RPBE. On average rev-vdW-DF2 put the 7 from the gas 0.56 eV (77%) too low, the 5 splittings on the surface 0.29 eV (31%) too low and the 3 recombinations 0.28 eV (22%) too high. In rev-vdW-DF2, 29 differences between them of over 0.2 eV (0.87 on average) were 58% off, and 86% had the right sign. So rev-vdW-DF2 missed our pass mark (0.2 eV and 25%, with differences under 50% off and 85% right in sign). RPBE met it. Trends between faces are barely tested. No measured case had a halogen, a precursor or a large ligand, or was on Mo or a silicide.", "A random 162 steps were searched again on PET-MAD alone, about three times as hard and from another seed. In rev-vdW-DF2 its top was over 0.1 eV lower (about 14% of a typical barrier) in 24, and that much higher in 11. Only 10 of the lower ones were converged saddles that lead to the products, and those were at most 0.5 eV lower.", "As a test of the program alone, VASP made r²SCAN+rVV10 single points on the same structures for 1099 steps of smaller fragments without spin. Its barriers differed from our DFT code's by a mean 0.004 eV (0.6% of their mean size), and by at most 0.03."], "outcome": "The top is a saddle that was converged on DFT's forces, with a negative curvature along its mode. DFT relaxations from its two sides gave the structures before and after it. Those could stop at 0.05 eV/Å, so either may be a shelf and no true minimum.", "top_above_the_reactants_eV": {"rev-vdW-DF2": 0.63, "r²SCAN+rVV10": 0.66, "optB88-vdW": 0.69, "RPBE": 0.66, "range": "0.06 eV, 9% of their mean size (0.06 eV without RPBE)"}, "reaction_energy_eV": {"rev-vdW-DF2": -0.31, "r²SCAN+rVV10": -0.37, "optB88-vdW": -0.23, "RPBE": -0.35, "range": "0.14 eV, 44% of their mean size (0.14 eV without RPBE)", "signs": "agree"}, "rates": {"about": "By transition-state theory, at kT/h over the highest in free energy of the top and the two sides, with no tunnelling, diffusion or count of equivalent paths. Where two fragments meet, a constant is per site, and is to be multiplied by both coverages. The adsorbate's atoms vibrate harmonically on a rigid slab, with imaginary modes and those under 50 cm⁻¹ raised to that, which understates the entropy of what is loosely bound.", "°C": [200, 300, 400], "forward": {"rev-vdW-DF2_zero_point_change_to_the_top_eV": -0.03, "rev-vdW-DF2_prefactor_over_the_top_at_300_°C_per_s": "1.1e+12", "log10_rate_constant_per_s": {"rev-vdW-DF2": [5.6, 6.7, 7.5], "r²SCAN+rVV10": [5.2, 6.4, 7.3], "optB88-vdW": [4.9, 6.2, 7.1], "RPBE": [5.3, 6.5, 7.3], "range": [0.7, 0.5, 0.4], "range_without_RPBE": [0.7, 0.5, 0.4]}}, "backward": {"rev-vdW-DF2_zero_point_change_to_the_top_eV": -0.01, "rev-vdW-DF2_prefactor_over_the_top_at_300_°C_per_s": "1.1e+12", "log10_rate_constant_per_s": {"rev-vdW-DF2": [2.1, 3.9, 5.1], "r²SCAN+rVV10": [1.1, 3.1, 4.4], "optB88-vdW": [2.4, 4.1, 5.3], "RPBE": [1.4, 3.2, 4.6], "range": [1.3, 1.0, 0.9], "range_without_RPBE": [1.3, 1.0, 0.9]}}}, "in_rev-vdW-DF2": {"apart": {"SiH3SiH*": "Si to 1 Mo and 1 Si", "SiH3*": "Si to 1 Si", "SiH*": "Si to 1 Mo and 4 Si"}, "along_the_path": {"before": {"eV_against_the_top_on_the_structures_mesh": -0.13, "parting_Si1–Si3_Å": 2.39, "bonded": "Si to 1 Mo and 2 Si"}, "top": {"eV_against_the_top_on_the_structures_mesh": 0.0, "parting_Si1–Si3_Å": 2.67, "bonded": "Si to 1 Mo and 2 Si; Si to 1 Si"}, "after": {"eV_against_the_top_on_the_structures_mesh": -0.55, "parting_Si1–Si3_Å": 3.92, "bonded": "Si to 1 Mo and 2 Si; Si to 1 Si"}}, "at_the_top": {"bonds_to_the_slab_Å": {"Si1–Si(s)": [2.29, 2.52], "Si1–Mo(s)": [2.47], "Si3–Si(s)": [2.53]}, "own_bonds_Å": {"Si1–H2": 1.5, "Si1–Si3": 2.67, "Si3–H4": 1.5, "Si3–H5": 1.49, "Si3–H6": 1.5}, "bader_charge_e": 0.0, "bader_charges_e": {"Si1": 0.61, "H2": -0.59, "Si3": 1.88, "H4": -0.64, "H5": -0.64, "H6": -0.62}, "work_function_eV": {"clean": 4.58, "with_it": 4.41}, "d_band_centre_of_the_bonded_atoms_when_clean_eV": -0.28, "largest_move_of_a_slab_atom_Å": 0.54, "wavenumbers_cm-1": "77i 57 147 187 246 260 320 430 456 481 553 822 864 925 2063 2092 2101 2160", "structure_Å": "Si1 0.00 0.00 1.10; H2 -0.77 -0.25 2.36; Si3 2.05 1.05 2.44; H4 1.40 0.46 3.66; H5 1.81 2.52 2.38; H6 3.52 0.79 2.63; Mo(s) 0.23 -1.09 -1.11; Si(s) -0.76 1.56 -0.40; Si(s) 2.27 0.27 0.04"}}, "doubts": ["Some of these results are doubtful; see the notes after them."], "notes_on_the_results": {"doubts": ["SiH* moves distant atoms of the slab by up to 0.42 Å, so its energy may include a change of the face itself."]}, "run_times": ["a search for a fragment's poses with the learned potential PET-MAD (90 atoms): 222 s on 16 vCPUs (AMD EPYC).", "a search for a step's saddles with the learned potential PET-MAD (90 atoms): 1,220 s on 16 vCPUs (AMD EPYC).", "rev-vdW-DF2 search for a saddle and its ends in our DFT code, with the learned potential PET-MAD choosing the steps (90 atoms): 721 s on 16 vCPUs (AMD EPYC).", "rev-vdW-DF2 relaxation of a slab in our DFT code (84 atoms): 23 s on 16 vCPUs (AMD EPYC).", "rev-vdW-DF2 single point on a slab in our DFT code, with a search for lower electronic states, 3 runs (84 to 90 atoms): 16 to 250 s each on 16 vCPUs (AMD EPYC).", "r²SCAN+rVV10 single point on a slab in our DFT code, with a search for lower electronic states, 2 runs (84 to 90 atoms): 92 to 119 s each on 16 vCPUs (AMD EPYC).", "optB88-vdW single point on a slab in our DFT code, with a search for lower electronic states, 2 runs (84 to 90 atoms): 29 to 44 s each on 16 vCPUs (AMD EPYC).", "RPBE single point on a slab in our DFT code, with a search for lower electronic states, 2 runs (84 to 90 atoms): 31 to 41 s each on 16 vCPUs (AMD EPYC).", "searches for saddles and their ends with a learned potential, and not DFT (90 atoms): 20 s on one shared H100.", "rev-vdW-DF2 force constants of an adsorbate by finite differences in our DFT code (90 atoms): 374 s on 16 vCPUs (AMD EPYC)."]}